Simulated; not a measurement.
{"formula": "Cs3AuSe", "space_group": "P2_1/m", "property": "electric field gradients and quadrupole couplings", "method": {"name": "r²SCAN+rVV10", "program": "dft", "known_error": "These runs use's own PAW data, which differ from the ground state's."}, "notes": ["The gradients are for atoms at rest. Vzz is the tensor's principal value of largest size. A coupling is the size of eQVzz/h, for the isotope's tabulated quadrupole moment Q (Stone, IAEA, INDC(NDS)-0833, 2021). A site's number counts its element's sites in the structure's order.", "Spin–orbit coupling is left out, which can move the gradients at and beside Au. In our tests it moved some heavy elements' by next to nothing, and Bi's in Bi₂Se₃ by over half."], "caution": "Some of these results are doubtful; see the notes after them.", "structure": {"cell": {"a": 9.063, "b": 5.224, "c": 9.439, "beta": 113.51}, "sites": [["Cs", "2e", 0.0601, 0.25, 0.1999], ["Cs", "2e", 0.3293, 0.25, 0.9301], ["Cs", "2e", 0.631, 0.25, 0.4196], ["Au", "2e", 0.0497, 0.25, 0.5583], ["Se", "2e", 0.6698, 0.25, 0.8204]], "relaxed_in": "r²SCAN+rVV10", "starting_structure": "a calculated one from the Alexandria database"}, "values": {"sites": {"Cs1": {"Vzz_1e21_V_per_m2": 4.39, "asymmetry": 0.03, "isotope": "133Cs", "quadrupole_coupling_size_MHz": 0.364, "highest_NQR_line_MHz": 0.078}, "Cs2": {"Vzz_1e21_V_per_m2": -8.91, "asymmetry": 0.56, "isotope": "133Cs", "quadrupole_coupling_size_MHz": 0.739, "highest_NQR_line_MHz": 0.153}, "Cs3": {"Vzz_1e21_V_per_m2": -5.68, "asymmetry": 0.86, "isotope": "133Cs", "quadrupole_coupling_size_MHz": 0.471, "highest_NQR_line_MHz": 0.093}, "Au": {"Vzz_1e21_V_per_m2": -26.5, "asymmetry": 0.77, "Vzz_axis": "along b", "isotope": "197Au", "quadrupole_coupling_size_MHz": 350, "highest_NQR_line_MHz": 191}, "Se": {"Vzz_1e21_V_per_m2": 3.18, "asymmetry": 0.55}}}, "ground_state": {"method": "r²SCAN+rVV10", "program": "dft", "energy_above_hull_meV_per_atom": 16, "magnetic_order": "none"}, "notes_on_the_results": {"notes": ["By Löwdin's projections in the DFT code, Au's d orbitals hold 9.77 electrons, and dxy + dx²−y² − (dxz + dyz)/2 − dz² is +0.01, with z along the axis of Vzz. These counts move charge from anions to cations, so they compare only between sites with like neighbours, and to about 0.03 electron. A positive imbalance makes Vzz more positive, but uneven p orbitals, which aren't counted, often outweigh it.", "The gradient at Au is less sure than the known error says. Those of linear gold(I) were 11 to 38% too small, and those of square-planar gold(III) up to 1.9 mm/s off, most of all where the measured one is near zero.", "Where the asymmetry is near 1, Vzz's sign and axis say little.", "The remaining notes are on the crystal's structure and ground state.", "The crystal's relaxation began in space group P-1 with 10 atoms in the primitive cell, and ended within 0.03 Å of the higher symmetry of space group P2_1/m.", "At its size, the gap in r²SCAN+rVV10 is typically 20 to 40% too narrow, by our tests, and can be under half the real one."]}, "run_times": {"this_property": ["r²SCAN+rVV10 single point with electric field gradients (10 atoms, 96 k-points): 87 s on 4 vCPUs (Intel Xeon).", "r²SCAN+rVV10 single point (10 atoms, 96 k-points): 20 s on 16 vCPUs (Intel Xeon).", "Together these used 11 vCPU-minutes."]}}